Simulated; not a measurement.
{"formula": "MnSO3", "space_group": "R-3", "property": "dielectric response", "method": {"name": "r²SCAN+U (U = 1.7 eV on Mn) finite displacements for the vibrations and the Born charges, by forces and Berry phases, and HSE06 perturbation theory for the electronic permittivity, at 0 K, in its magnetic order", "program": "dft", "known_error": "In our tests of this method on magnetic insulators in which HSE06 gave a value, most of them with a U, the electronic permittivity was typically 5% from the measured one (12 crystals, whose mean errors reached 10%), and the static one typically 7% (15, many measured at room temperature, whose mean errors reached 21%)."}, "notes": ["Perturbation theory here doesn't take r²SCAN with spin, so the electronic permittivity is HSE06's, on the same structure.", "The indices and the reflectance, at normal incidence, hold well below the gap and above the vibrations, and the polarisability is by Clausius and Mossotti's relation. A single permittivity is a mean over directions, and the single index and the reflectance follow from the mean electronic permittivity. The principal indices are listed lowest first, and the birefringence is their spread.", "Tensors have x along a and y in the plane of a and b, and a Born tensor is that of the atom at its site's listed position, with a row for each direction of the field. An element's sites are numbered in the structure's order.", "The listed frequencies are harmonic, at Γ and transverse, with each degenerate set given once. Stability away from Γ wasn't calculated.", "The remaining notes are on the crystal's structure and ground state.", "In our tests on oxides of divalent Mn or Ni, the gap in r²SCAN with a U was mostly too narrow, by up to 1.8 eV.", "r²SCAN+U can choose the wrong magnetic order, or give one to a crystal that really has none."], "structure": {"cell": {"a": 12.96, "c": 8.009}, "sites": [["Mn", "18f", 0.0458, 0.2704, 0.0895], ["S", "18f", 0.0148, 0.1707, 0.6951], ["O", "18f", 0.0136, 0.7335, 0.3664], ["O", "18f", 0.0343, 0.8548, 0.1243], ["O", "18f", 0.0897, 0.8488, 0.7211]], "relaxed_in": "r²SCAN+U (U = 1.7 eV on Mn)", "starting_structure": "a measured one from the Crystallography Open Database"}, "values": {"static_permittivity": 8.47, "electronic_permittivity": 3.08, "ionic_permittivity": 5.39, "refractive_index": 1.76, "principal_refractive_indices": [1.75, 1.757, 1.757], "birefringence": 0.007, "reflectance_below_the_gap": 0.075, "electronic_polarisability_Å3_per_formula_unit": 6.33, "static_permittivity_tensor": [[8.61, 0, 0], [0, 8.61, 0], [0, 0, 8.2]], "electronic_permittivity_tensor": [[3.09, 0, 0], [0, 3.09, 0], [0, 0, 3.06]], "born_charges_e": [{"site": "Mn", "mean": 2.52, "tensor": [[2.59, -0.08, -0.14], [0.02, 2.43, -0.12], [-0.04, 0.1, 2.54]]}, {"site": "S", "mean": 2.58, "tensor": [[3.29, 0.1, -0.13], [0.04, 1.99, -0.72], [0, -0.8, 2.46]]}, {"site": "O1", "mean": -1.68, "tensor": [[-1.82, 1.05, -0.43], [0.64, -1.88, 0.11], [-0.78, 0.71, -1.34]]}, {"site": "O2", "mean": -1.68, "tensor": [[-1.41, -0.24, 0.69], [-0.54, -1.1, 0.57], [0.59, -0.08, -2.54]]}, {"site": "O3", "mean": -1.74, "tensor": [[-1.04, -0.46, 0.28], [0.22, -3.07, 0.41], [0.23, -0.11, -1.12]]}], "infrared_active_frequencies_cm-1": [107, 122, 130, 145, 156, 161, 179, 193, 204, 217, 220, 233, 263, 272, 293, 296, 442, 467, 528, 529, 620, 623, 837, 845, 924, 931, 952, 958], "permittivity_that_each_adds": [0.48, 0.06, 0.2, 0.01, 0.6, 0.17, 0.8, 0.3, 0.08, 0.13, 0.4, 0.12, 0.87, 0.16, 0.0, 0.03, 0.02, 0.04, 0.03, 0.02, 0.03, 0.05, 0.2, 0.51, 0.02, 0.03, 0.02, 0.01], "other_optical_frequencies_cm-1": [84, 104, 114, 118, 121, 147, 147, 165, 204, 208, 226, 227, 242, 242, 263, 269, 279, 323, 449, 471, 515, 521, 620, 627, 851, 868, 900, 910, 930, 979], "highest_polar_longitudinal_frequency_cm-1": 992}, "ground_state": {"method": "r²SCAN+U", "program": "dft", "energy_above_hull_meV_per_atom": 89, "magnetic_order": "antiferromagnetic"}, "notes_on_the_results": {"notes": ["Of the 5.39 that the ions add to the mean permittivity, 0.87 comes from the vibration at 263 cm⁻¹ (kinetic energy 51% O, 36% Mn and 13% S), 0.80 from that at 179 cm⁻¹ (52% O, 26% S and 22% Mn) and 0.60 from that at 156 cm⁻¹ (56% O and 38% Mn). The lowest vibration that adds 0.1 or more is at 107 cm⁻¹ (59% O, 25% Mn and 16% S), and adds 0.48. The polar vibrations' mean frequency, weighted by what each adds and taken over inverse squares, is 187 cm⁻¹.", "The lowest optical vibration's kinetic energy is 65% Mn, 23% O and 12% S, and the highest one's 74% O and 26% S.", "The structure's symmetry forbids piezoelectricity.", "For comparison, the crystal was relaxed again and calculated wholly in PBEsol, with a U of 3.9 eV on Mn. Its volume there is 0.1% larger. That gives a mean electronic permittivity of 3.41 and a static one of 9.25, with the lowest vibration at 80 cm⁻¹. That relaxation, and any run in PBEsol with phonons or Berry phases, count in this record's times, but not in its values."]}, "run_times": {"this_property": ["r²SCAN+U finite-difference Γ-point phonons with their ground state (60 atoms, 3×3×3 k-mesh, spin-polarised): 2.0 h on 16 vCPUs (AMD EPYC).", "r²SCAN+U single point with Berry-phase polarisation, 31 runs (60 atoms, 3×3×3 k-mesh, spin-polarised): 3.4 to 14 min each on 16 vCPUs (AMD EPYC), summing to 5.0 h.", "HSE06 single point (60 atoms, 4 k-points, spin-polarised): 26 s on 16 vCPUs (AMD EPYC).", "HSE06 DFPT permittivity and Born charges with their ground state (60 atoms, 4 k-points, spin-polarised): 23 min on 32 vCPUs (AMD EPYC).", "PBEsol+U single point, 2 runs (60 atoms, spin-polarised): 11 s (3×3×3 k-mesh) and 20 s (54 k-points) on 16 vCPUs (AMD EPYC).", "PBEsol+U relaxation (60 atoms, 3×3×3 k-mesh, spin-polarised, 6 steps): 28 s on 16 vCPUs (AMD EPYC).", "PBEsol+U single point with band energies, 2 runs (60 atoms, 54 k-points, spin-polarised): 63 s (bands at 41 k-points) and 1.9 min (bands at 70 k-points) on 16 vCPUs (AMD EPYC).", "PBEsol+U DFPT Γ-point phonons, permittivity and Born charges with their ground state (60 atoms, 3×3×3 k-mesh, spin-polarised): 4.6 h on 16 vCPUs (AMD EPYC).", "Together these used 199 vCPU-hours."]}}